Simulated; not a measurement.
{"formula": "KNa2Ag3P2", "space_group": "R-3m", "property": "effective masses", "method": {"name": "r²SCAN without spin–orbit coupling or phonons, as the bare bands' conductivity masses, averaged over each edge's carriers at 300 K", "program": "The DFT code and BoltzTraP2 26.3.1", "known_error": "In our tests against HSE06 with spin–orbit coupling, r²SCAN's mean masses were 8% off for the electrons of 12 semiconductors and 13% off for the holes of nine, which were mostly too light."}, "notes": ["A carrier's mass is the harmonic mean over directions.", "The distance to the next band is the least at one k-point, among the states within 0.1 eV of the edge.", "Spin–orbit coupling splits a degenerate valence top, and can make the holes' density-of-states mass lighter.", "Coordinates of k are in the reciprocal axes of the conventional cell."], "values": {"electron_mass_mₑ": 0.31, "electron_masses_by_direction_mₑ": {"in the ab plane": 0.23, "along c": 1.1}, "electron_density_of_states_mass_mₑ": 1.3, "effective_density_of_conduction_states_at_300_K_per_cm3": 3.8e+19, "conduction_bottom_at": "zone-boundary point k = (0, 0.5, 1)", "distance_to_the_next_conduction_band_eV": 0.86, "hole_mass_mₑ": 0.52, "hole_masses_by_direction_mₑ": {"in the ab plane": 0.41, "along c": 1.1}, "hole_density_of_states_mass_mₑ": 0.86, "effective_density_of_valence_states_at_300_K_per_cm3": 2e+19, "valence_top_at": "zone-boundary point k = (0, 0, 1.5)", "distance_to_the_next_valence_band_eV": 0.0}, "structure": {"cell": {"a": 5.671, "c": 19.927}, "sites": [["K", "3a", 0, 0, 0], ["Na", "6c", 0, 0, 0.4057], ["Ag", "9d", 0.5, 0, 0.5], ["P", "6c", 0, 0, 0.2587]], "relaxed_in": "r²SCAN", "starting_structure": "a calculated one, made by putting other elements into a structure from the Materials Project or the Crystallography Open Database and relaxing it with the learned potential PET-OMat"}, "ground_state": {"method": "r²SCAN", "program": "dft", "energy_above_hull_meV_per_atom": 0, "magnetic_order": "none"}, "notes_on_the_results": {"notes": ["Two bands meet at the valence top, to within 5 meV.", "The remaining notes are on the crystal's structure and ground state.", "At its size, the gap in r²SCAN is typically 20 to 40% too narrow, by our tests, and can be under half the real one."]}, "run_times": {"this_property": ["r²SCAN single point with band energies (8 atoms, 196 k-points, bands at 40 k-points): 17 s on 4 vCPUs (Intel Xeon).", "r²SCAN single point with band energies, 5 runs (8 atoms, 196 k-points): from 5 s (bands at 253 k-points) to 10 s (bands at 320 k-points) on 16 vCPUs, summing to 35 s.", "BoltzTraP2, band interpolation and Boltzmann transport (8 atoms, 3 bands, 686 irreducible k-points): 20 s on 4 vCPUs (Intel Xeon).", "Together these used 12 vCPU-minutes."]}}